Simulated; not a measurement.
{"formula": "Ba2SrMoO6", "space_group": "Fm-3m", "property": "effective masses", "method": {"name": "r²SCAN without spin–orbit coupling or phonons, as the bare bands' conductivity masses, averaged over each edge's carriers at 300 K", "program": "The DFT code and BoltzTraP2 26.3.1", "known_error": "In our tests against HSE06 with spin–orbit coupling, r²SCAN's mean masses were 8% off for the electrons of 12 semiconductors and 13% off for the holes of nine, which were mostly too light."}, "notes": ["The distance to the next band is the least at one k-point, among the states within 0.1 eV of the edge.", "The remaining notes are on the crystal's structure and ground state.", "The gap in r²SCAN is typically 20 to 30% too narrow, by our tests."], "structure": {"cell": {"a": 8.596}, "sites": [["Ba", "8c", 0.25, 0.25, 0.25], ["Sr", "4a", 0, 0, 0], ["Mo", "4b", 0.5, 0.5, 0.5], ["O", "24e", 0.277, 0, 0]], "relaxed_in": "r²SCAN", "starting_structure": "a calculated one from the Open Quantum Materials Database"}, "values": {"electron_mass_mₑ": 0.9, "electron_density_of_states_mass_mₑ": 2.1, "effective_density_of_conduction_states_at_300_K_per_cm3": 7.7e+19, "conduction_bottom_at": "X", "distance_to_the_next_conduction_band_eV": 0.83, "hole_mass_mₑ": 2.8, "hole_density_of_states_mass_mₑ": 8.5, "effective_density_of_valence_states_at_300_K_per_cm3": 6.3e+20, "valence_top_at": "Γ", "distance_to_the_next_valence_band_eV": 0.0}, "ground_state": {"method": "r²SCAN", "program": "dft", "energy_above_hull_meV_per_atom": 24, "magnetic_order": "none"}, "notes_on_the_results": {"notes": ["Three bands meet at the valence top, to within 5 meV.", "The remaining notes are on the crystal's structure and ground state.", "The crystal lies 24 meV per atom above another structure of this formula, one from Alexandria in space group P2_1/c."]}, "run_times": {"this_property": ["r²SCAN single point with band energies, 2 runs (10 atoms, 4×4×4 k-mesh): 7 s (bands at 20 k-points) and 16 s (bands at 116 k-points) on 4 vCPUs (AMD EPYC).", "r²SCAN single point with band energies, 3 runs (10 atoms, 4×4×4 k-mesh): from 7 s (bands at 155 k-points) to 12 s (bands at 320 k-points) on 16 vCPUs (AMD EPYC), summing to 27 s.", "BoltzTraP2, band interpolation and Boltzmann transport (10 atoms, 9 bands, 259 irreducible k-points): 7 s on 4 vCPUs (AMD EPYC).", "Together these used 9.2 vCPU-minutes."]}}